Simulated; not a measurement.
{"formula": "ZnGeAs2", "space_group": "P-4m2", "property": "pair of antisites", "of": {"defect": "Ge and Zn on each other's sites", "charge": 0}, "method": {"name": "r²SCAN supercell, relaxed in a fixed cell", "program": "dft", "known_error": "It wasn't checked against measurement; in our tests larger cells changed it by up to 0.52 eV, and may change it by more where the two atoms aren't neighbours or leave their sites."}, "notes": ["Two nearby atoms of unlike elements, from among As, Ge and Zn, were exchanged in a supercell of 48 atoms that repeats every 10.6 Å, and all atoms were relaxed in the fixed cell."], "caution": "The crystal's structure or ground state is in some doubt; see the notes after the results.", "values": {"energy_to_exchange_two_nearby_atoms_eV": 0.34}, "structure": {"cell": {"a": 3.98, "c": 5.685}, "sites": [["Zn", "1a", 0, 0, 0], ["Ge", "1c", 0.5, 0.5, 0.5], ["As", "2g", 0, 0.5, 0.2435]], "relaxed_in": "r²SCAN", "starting_structure": "a calculated one from the Materials Project"}, "ground_state": {"method": "r²SCAN", "program": "dft", "energy_above_hull_meV_per_atom": 27, "magnetic_order": "none"}, "notes_on_the_results": {"notes": ["The cheapest pair is Ge–Zn (4.00 Å), whose exchange takes 0.34 eV.", "The mean distance to the atoms that were nearest to each site goes from 2.47 to 2.46 Å with Zn on Ge's site (4 As) and from 2.42 to 2.45 Å with Ge on Zn's site (4 As).", "A learned potential (PET-OMat) gave DFT its first guesses, and found no other low minimum by pushing the atoms around this pair, leaving aside any in which it goes back. Also relaxed: As–Ge (2.47 Å), 1.04 eV higher. That comparison is only on the relaxation's coarser k-points. A further pair was relaxed only with that potential, which puts As–Zn (2.42 Å) higher, though it can misrank them.", "The remaining notes are on the crystal's structure and ground state.", "The crystal lies 27 meV per atom above another structure of this formula, a measured one (COD 2310650) in space group I-42d.", "The ground state's bands, in r²SCAN, touch or overlap only slightly, and that functional can close a real gap."]}, "run_times": {"this_property": ["The learned potential PET-OMat, relaxations of a supercell with an antisite pair (48 atoms, 3 defect positions): 21 s on 16 vCPUs (Intel Xeon).", "r²SCAN relaxation in a fixed cell, 3 runs (48 atoms, 3×3×3 k-mesh, 4 steps): 94 s to 2.2 min each on 16 vCPUs (Intel Xeon), summing to 5.5 min.", "r²SCAN single point, 2 runs: 25 s (4 atoms, 1,800 k-points) and 5.8 min (48 atoms, 150 k-points) on 16 vCPUs (Intel Xeon).", "r²SCAN single point (4 atoms, 324 k-points): 25 s on 4 vCPUs (Intel Xeon).", "Together these used 3.2 vCPU-hours.", "Its runs, timed or not, include those on the perfect crystal."]}}